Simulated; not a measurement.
{"formula": "CsPO2N2H4", "space_group": "P4_32_12", "property": "band gap", "method": {"name": "HSE06, without phonons or spin–orbit coupling, but for the values that name the coupling", "program": "dft"}, "structure": {"cell": {"a": 5.603, "c": 15.452}, "sites": [["Cs", "4a", 0.1421, 0.1421, 0], ["P", "4a", 0.6015, 0.6015, 0], ["O", "8b", 0.1354, 0.1458, 0.7931], ["N", "8b", 0.1344, 0.691, 0.1717], ["H", "8b", 0.0173, 0.3726, 0.441], ["H", "8b", 0.2139, 0.2177, 0.6136]], "relaxed_in": "r²SCAN", "starting_structure": "a calculated one from the Materials Project"}, "values": {"band_gap_eV": 6.36, "gap_type": "direct", "valence_top_at": "Γ", "conduction_bottom_at": "Γ", "least_direct_gap_eV": 6.36, "band_gap_with_spin_orbit_eV": 6.36}, "ground_state": {"method": "r²SCAN", "program": "dft", "energy_above_hull_meV_per_atom": 0, "band_gap_eV": 5.39, "magnetic_order": "none"}, "notes_on_the_results": {"notes": ["Spin–orbit coupling doesn't change the gap in r²SCAN on this structure, and so is taken not to change HSE06's."], "on_the_method": {"known_error": "In our tests on 19 crystals other than halides to which it gave over 6 eV, HSE06 missed the measured gap, mostly an edge of absorption, by 0.65 eV on average, and was usually too narrow."}}, "run_times": {"this_property": ["HSE06 single point with band energies (40 atoms, 16 k-points, bands at 3 k-points): 41 s on 16 vCPUs (AMD EPYC).", "r²SCAN+SOC single point with band energies (40 atoms, 16 k-points, with a search for the band edges over many further k-points): 91 s on 16 vCPUs (AMD EPYC).", "Together these used 35 vCPU-minutes.", "Of these, the runs added for a study of the band edges with spin–orbit coupling (methods run: r²SCAN+SOC) used 24 vCPU-minutes.", "A calculation may also rest on runs that weren't added for it."]}}